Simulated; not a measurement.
{"material": "amorphous Dy₂Hf₂O₇ on GaN", "family": "amorphous insulators on GaN and silicon carbide", "design": {"channel": "GaN", "host": "Hf", "guest": "Dy", "share": 0.5, "nitrogen": 0}, "what": "one periodic stack of amorphous Dy₂Hf₂O₇ and GaN(0001), with two interfaces", "formula": "Dy18Ga120Hf18H18N120O72", "method": "Quenched from the melt with the learned potential PET-MAD, and partly relaxed in r²SCAN (our DFT code) with the channel's inner planes held. The barriers use this stack's line-up, HSE06 edges for the channel, and dielectric-dependent PBE0 edges for the vibrating glass. The channel is two mirrored halves, whose backs are capped with hydrogen and face each other across a gap.", "check_against_measurements": {"summary": "Barriers for holes were compared with 18 photoemission values from three groups, mostly of simple oxides on GaN. A change of insulator within one group's values was 0.63 eV off, against 1.03 eV for predicting no change, but among the metal oxides alone it was hardly better than predicting no change. Barriers for electrons failed the same check (1.6 eV off, no better than no change), and oxynitrides, the interface's own dipole and the other properties are unchecked.", "properties": {"barrier for holes": {"bar": "missed, with an error in a change of 0.63 eV, where 0.5 was allowed and predicting no change gives 1.03", "least_change_taken_as_resolved": "0.65 eV"}}, "failed": {"barrier for electrons": "an error in a change of 1.63 eV, against a bar of 0.50 and 1.60 for predicting no change"}}, "known_limit": "Against 12 measured cases on GaN and SiC, ten of this method's conduction edges were within about 0.8 eV, as often high as low. MgO's was about 3 eV too low, and that of an oxide of Al and Ti 1.5 eV too high. So a change in the barrier for electrons between insulators was no better than predicting none. Where our DFT code holds a lanthanide's 4f shell in the core, it uses pslibrary's PAW files with an added f projector. That projector was set by agreement with VASP, so a repeat in VASP isn't wholly independent.", "caveats": ["The learned potential treated Dy as Y. DFT has Dy with its 4f shell in the core, so the edges leave out any 4f levels.", "By our own rule, a cell is partly crystallised if its cations' strongest Bragg peak is over half a perfect crystal's. Glassy ones have 0.15 to 0.4 of it, and some lie between.", "The hybrid's gaps of these glasses can miss those of real films by about 2 eV either way. Silica's is 9.9 eV against a measured 8.9 (Afanas'ev and Stesmans, 2000), and MgO's barriers on GaN are 2.3 eV for holes and 0.1 for electrons, against a measured 1.2 and 2.8 (Supardan and colleagues, 2019)."], "against_photoemission": "This very pair wasn't compared. In the check's HfO₂ on GaN, the barrier for holes is 0.31 eV above the median of 2 series of measurements (whose values span 1.3 eV). This design may miss by another amount.", "quench_ps": 13.8, "partly_crystallised": false, "strongest_bragg_peak_of_the_cations": 0.401, "barriers_ev": {"electrons": 1.605, "holes": 1.314}, "r2scan_gap_at_one_k_point_ev": 2.41, "largest_force_left_ev_angstrom": 0.092, "structure_from_learned_potential": {"lattice_angstrom": [[9.567, 5.524, 0.0], [-9.567, 5.524, 0.0], [0.0, 0.0, 45.277]], "sites_fractional": [["Ga", 0.9984, 0.5009, 0.6185], ["Ga", 0.1653, 0.8334, 0.6211], ["Ga", 0.0084, 0.0073, 0.6207], ["Ga", 0.1657, 0.3373, 0.6201], ["Ga", 0.3362, 0.6747, 0.6189], ["Ga", 0.3323, 0.1701, 0.6188], ["Ga", 0.498, 0.503, 0.6216], ["Ga", 0.6659, 0.8341, 0.6206], ["Ga", 0.5029, 0.0024, 0.6164], ["Ga", 0.6683, 0.3361, 0.6182], ["Ga", 0.8341, 0.6694, 0.6212], ["Ga", 0.8322, 0.1633, 0.6205], ["N", 0.1667, 0.6681, 0.6053], ["N", 0.3311, 0.0012, 0.6058], ["N", 0.1692, 0.1739, 0.6053], ["N", 0.3329, 0.503, 0.6063], ["N", 0.5032, 0.8362, 0.6042], ["N", 0.4994, 0.3371, 0.6057], ["N", 0.666, 0.6666, 0.6067], ["N", 0.8365, 0.9989, 0.606], ["N", 0.6712, 0.1711, 0.6046], ["N", 0.8332, 0.5038, 0.605], ["N", 0.9997, 0.8364, 0.6064], ["N", 0.999, 0.3332, 0.6058], ["Ga", 0.1669, 0.6671, 0.5624], ["Ga", 0.3322, 0.9996, 0.5624], ["Ga", 0.1665, 0.1675, 0.5622], ["Ga", 0.3335, 0.5001, 0.5628], ["Ga", 0.5008, 0.8332, 0.5617], ["Ga", 0.4998, 0.3343, 0.5625], ["Ga", 0.6667, 0.6666, 0.5632], ["Ga", 0.8338, 0.9995, 0.5629], ["Ga", 0.6682, 0.1678, 0.5619], ["Ga", 0.8334, 0.501, 0.5622], ["Ga", 0.9997, 0.8336, 0.5631], ["Ga", 0.9997, 0.3329, 0.5626], ["N", 0.0, 0.5, 0.5482], ["N", 0.1667, 0.8333, 0.5482], ["N", 0.0, 0.0, 0.5482], ["N", 0.1667, 0.3333, 0.5482], ["N", 0.3333, 0.6667, 0.5482], ["N", 0.3333, 0.1667, 0.5482], ["N", 0.5, 0.5, 0.5482], ["N", 0.6667, 0.8333, 0.5482], ["N", 0.5, 0.0, 0.5482], ["N", 0.6667, 0.3333, 0.5482], ["N", 0.8333, 0.6667, 0.5482], ["N", 0.8333, 0.1667, 0.5482], ["Ga", 0.0, 0.5, 0.505], ["Ga", 0.1667, 0.8333, 0.505], ["Ga", 0.0, 0.0, 0.505], ["Ga", 0.1667, 0.3333, 0.505], ["Ga", 0.3333, 0.6667, 0.505], ["Ga", 0.3333, 0.1667, 0.505], ["Ga", 0.5, 0.5, 0.505], ["Ga", 0.6667, 0.8333, 0.505], ["Ga", 0.5, 0.0, 0.505], ["Ga", 0.6667, 0.3333, 0.505], ["Ga", 0.8333, 0.6667, 0.505], ["Ga", 0.8333, 0.1667, 0.505], ["N", 0.1667, 0.6667, 0.4908], ["N", 0.3333, 1.0, 0.4908], ["N", 0.1667, 0.1667, 0.4908], ["N", 0.3333, 0.5, 0.4908], ["N", 0.5, 0.8333, 0.4908], ["N", 0.5, 0.3333, 0.4908], ["N", 0.6667, 0.6667, 0.4908], ["N", 0.8333, 1.0, 0.4908], ["N", 0.6667, 0.1667, 0.4908], ["N", 0.8333, 0.5, 0.4908], ["N", 0.0, 0.8333, 0.4908], ["N", 1.0, 0.3333, 0.4908], ["Ga", 0.1667, 0.6667, 0.4476], ["Ga", 0.3333, 1.0, 0.4476], ["Ga", 0.1667, 0.1667, 0.4476], ["Ga", 0.3333, 0.5, 0.4476], ["Ga", 0.5, 0.8333, 0.4476], ["Ga", 0.5, 0.3333, 0.4476], ["Ga", 0.6667, 0.6667, 0.4476], ["Ga", 0.8333, 1.0, 0.4476], ["Ga", 0.6667, 0.1667, 0.4476], ["Ga", 0.8333, 0.5, 0.4476], ["Ga", 0.0, 0.8333, 0.4476], ["Ga", 1.0, 0.3333, 0.4476], ["N", 0.0, 0.5, 0.4335], ["N", 0.1667, 0.8333, 0.4335], ["N", 0.0, 0.0, 0.4335], ["N", 0.1667, 0.3333, 0.4335], ["N", 0.3333, 0.6667, 0.4335], ["N", 0.3333, 0.1667, 0.4335], ["N", 0.5, 0.5, 0.4335], ["N", 0.6667, 0.8333, 0.4335], ["N", 0.5, 0.0, 0.4335], ["N", 0.6667, 0.3333, 0.4335], ["N", 0.8333, 0.6667, 0.4335], ["N", 0.8333, 0.1667, 0.4335], ["Ga", 0.0, 0.5, 0.3902], ["Ga", 0.1667, 0.8333, 0.3902], ["Ga", 0.0, 0.0, 0.3902], ["Ga", 0.1667, 0.3333, 0.3902], ["Ga", 0.3333, 0.6667, 0.3902], ["Ga", 0.3333, 0.1667, 0.3902], ["Ga", 0.5, 0.5, 0.3902], ["Ga", 0.6667, 0.8333, 0.3902], ["Ga", 0.5, 0.0, 0.3902], ["Ga", 0.6667, 0.3333, 0.3902], ["Ga", 0.8333, 0.6667, 0.3902], ["Ga", 0.8333, 0.1667, 0.3902], ["N", 0.1667, 0.6667, 0.3761], ["N", 0.3333, 1.0, 0.3761], ["N", 0.1667, 0.1667, 0.3761], ["N", 0.3333, 0.5, 0.3761], ["N", 0.5, 0.8333, 0.3761], ["N", 0.5, 0.3333, 0.3761], ["N", 0.6667, 0.6667, 0.3761], ["N", 0.8333, 1.0, 0.3761], ["N", 0.6667, 0.1667, 0.3761], ["N", 0.8333, 0.5, 0.3761], ["N", 0.0, 0.8333, 0.3761], ["N", 1.0, 0.3333, 0.3761], ["H", 0.3333, 1.0, 0.3536], ["H", 0.1667, 0.1667, 0.3536], ["H", 0.3333, 0.5, 0.3536], ["H", 0.5, 0.8333, 0.3536], ["H", 0.6667, 0.6667, 0.3536], ["H", 0.6667, 0.1667, 0.3536], ["H", 0.8333, 0.5, 0.3536], ["H", 0.0, 0.8333, 0.3536], ["H", 1.0, 0.3333, 0.3536], ["Ga", 0.006, 0.5038, 0.9998], ["Ga", 0.1681, 0.8342, 0.998], ["Ga", 1.0, 0.0011, 0.9988], ["Ga", 0.1689, 0.3352, 0.9999], ["Ga", 0.3406, 0.6689, 0.9995], ["Ga", 0.3347, 0.1644, 0.9998], ["Ga", 0.5027, 0.4982, 0.0007], ["Ga", 0.6687, 0.837, 0.0009], ["Ga", 0.4971, 0.9982, 0.0017], ["Ga", 0.6641, 0.327, 0.0002], ["Ga", 0.8333, 0.6627, 0.0005], ["Ga", 0.83, 0.1665, 0.0019], ["N", 0.1733, 0.6713, 0.0134], ["N", 0.3312, 0.9985, 0.0145], ["N", 0.1676, 0.1666, 0.0131], ["N", 0.3348, 0.4993, 0.0142], ["N", 0.5019, 0.834, 0.015], ["N", 0.4989, 0.331, 0.0145], ["N", 0.6681, 0.6684, 0.0139], ["N", 0.8357, 0.001, 0.0145], ["N", 0.664, 0.1619, 0.0156], ["N", 0.8346, 0.4966, 0.0144], ["N", 0.0011, 0.8345, 0.013], ["N", 0.0008, 0.3332, 0.0138], ["Ga", 0.1679, 0.6679, 0.0568], ["Ga", 0.3326, 0.9995, 0.0574], ["Ga", 0.1669, 0.1666, 0.0568], ["Ga", 0.3335, 0.5, 0.0572], ["Ga", 0.5001, 0.8332, 0.0577], ["Ga", 0.4999, 0.3328, 0.0574], ["Ga", 0.6671, 0.667, 0.0572], ["Ga", 0.8341, 0.0, 0.0575], ["Ga", 0.6662, 0.1661, 0.058], ["Ga", 0.8335, 0.4992, 0.0572], ["Ga", 0.0007, 0.8338, 0.0566], ["Ga", 0.0004, 0.3338, 0.0572], ["N", 0.0, 0.5, 0.0715], ["N", 0.1667, 0.8333, 0.0715], ["N", 0.0, 0.0, 0.0715], ["N", 0.1667, 0.3333, 0.0715], ["N", 0.3333, 0.6667, 0.0715], ["N", 0.3333, 0.1667, 0.0715], ["N", 0.5, 0.5, 0.0715], ["N", 0.6667, 0.8333, 0.0715], ["N", 0.5, 0.0, 0.0715], ["N", 0.6667, 0.3333, 0.0715], ["N", 0.8333, 0.6667, 0.0715], ["N", 0.8333, 0.1667, 0.0715], ["Ga", 0.0, 0.5, 0.1147], ["Ga", 0.1667, 0.8333, 0.1147], ["Ga", 0.0, 0.0, 0.1147], ["Ga", 0.1667, 0.3333, 0.1147], ["Ga", 0.3333, 0.6667, 0.1147], ["Ga", 0.3333, 0.1667, 0.1147], ["Ga", 0.5, 0.5, 0.1147], ["Ga", 0.6667, 0.8333, 0.1147], ["Ga", 0.5, 0.0, 0.1147], ["Ga", 0.6667, 0.3333, 0.1147], ["Ga", 0.8333, 0.6667, 0.1147], ["Ga", 0.8333, 0.1667, 0.1147], ["N", 0.1667, 0.6667, 0.1289], ["N", 0.3333, 1.0, 0.1289], ["N", 0.1667, 0.1667, 0.1289], ["N", 0.3333, 0.5, 0.1289], ["N", 0.5, 0.8333, 0.1289], ["N", 0.5, 0.3333, 0.1289], ["N", 0.6667, 0.6667, 0.1289], ["N", 0.8333, 1.0, 0.1289], ["N", 0.6667, 0.1667, 0.1289], ["N", 0.8333, 0.5, 0.1289], ["N", 0.0, 0.8333, 0.1289], ["N", 1.0, 0.3333, 0.1289], ["Ga", 0.1667, 0.6667, 0.1721], ["Ga", 0.3333, 1.0, 0.1721], ["Ga", 0.1667, 0.1667, 0.1721], ["Ga", 0.3333, 0.5, 0.1721], ["Ga", 0.5, 0.8333, 0.1721], ["Ga", 0.5, 0.3333, 0.1721], ["Ga", 0.6667, 0.6667, 0.1721], ["Ga", 0.8333, 1.0, 0.1721], ["Ga", 0.6667, 0.1667, 0.1721], ["Ga", 0.8333, 0.5, 0.1721], ["Ga", 0.0, 0.8333, 0.1721], ["Ga", 1.0, 0.3333, 0.1721], ["N", 0.0, 0.5, 0.1862], ["N", 0.1667, 0.8333, 0.1862], ["N", 0.0, 0.0, 0.1862], ["N", 0.1667, 0.3333, 0.1862], ["N", 0.3333, 0.6667, 0.1862], ["N", 0.3333, 0.1667, 0.1862], ["N", 0.5, 0.5, 0.1862], ["N", 0.6667, 0.8333, 0.1862], ["N", 0.5, 0.0, 0.1862], ["N", 0.6667, 0.3333, 0.1862], ["N", 0.8333, 0.6667, 0.1862], ["N", 0.8333, 0.1667, 0.1862], ["Ga", 0.0, 0.5, 0.2294], ["Ga", 0.1667, 0.8333, 0.2294], ["Ga", 0.0, 0.0, 0.2294], ["Ga", 0.1667, 0.3333, 0.2294], ["Ga", 0.3333, 0.6667, 0.2294], ["Ga", 0.3333, 0.1667, 0.2294], ["Ga", 0.5, 0.5, 0.2294], ["Ga", 0.6667, 0.8333, 0.2294], ["Ga", 0.5, 0.0, 0.2294], ["Ga", 0.6667, 0.3333, 0.2294], ["Ga", 0.8333, 0.6667, 0.2294], ["Ga", 0.8333, 0.1667, 0.2294], ["N", 0.1667, 0.6667, 0.2436], ["N", 0.3333, 1.0, 0.2436], ["N", 0.1667, 0.1667, 0.2436], ["N", 0.3333, 0.5, 0.2436], ["N", 0.5, 0.8333, 0.2436], ["N", 0.5, 0.3333, 0.2436], ["N", 0.6667, 0.6667, 0.2436], ["N", 0.8333, 1.0, 0.2436], ["N", 0.6667, 0.1667, 0.2436], ["N", 0.8333, 0.5, 0.2436], ["N", 0.0, 0.8333, 0.2436], ["N", 1.0, 0.3333, 0.2436], ["H", 0.3333, 1.0, 0.2661], ["H", 0.1667, 0.1667, 0.2661], ["H", 0.3333, 0.5, 0.2661], ["H", 0.5, 0.8333, 0.2661], ["H", 0.6667, 0.6667, 0.2661], ["H", 0.6667, 0.1667, 0.2661], ["H", 0.8333, 0.5, 0.2661], ["H", 0.0, 0.8333, 0.2661], ["H", 1.0, 0.3333, 0.2661], ["O", 0.3718, 0.6638, 0.9594], ["Hf", 0.4848, 0.1538, 0.6792], ["O", 0.9889, 0.0118, 0.9571], ["O", 0.8874, 0.5969, 0.8442], ["O", 0.3754, 0.613, 0.7768], ["O", 0.953, 0.921, 0.8883], ["O", 0.4805, 0.985, 0.9605], ["Hf", 0.1496, 0.0702, 0.8787], ["Dy", 0.6891, 0.0947, 0.815], ["O", 0.645, 0.3298, 0.6591], ["Hf", 0.453, 0.8506, 0.8712], ["Hf", 0.0965, 0.9222, 0.7473], ["Dy", 0.5933, 0.3939, 0.8013], ["O", 0.1655, 0.3327, 0.958], ["O", 0.1651, 0.7658, 0.828], ["O", 0.5137, 0.0338, 0.906], ["O", 0.5366, 0.1638, 0.7943], ["O", 0.4662, 0.0267, 0.7131], ["O", 0.4129, 0.6782, 0.7186], ["O", 0.0898, 0.752, 0.7251], ["O", 0.1732, 0.9133, 0.8997], ["Dy", 0.8525, 0.9552, 0.6861], ["O", 0.2326, 0.0843, 0.721], ["Hf", 0.4445, 0.5081, 0.7505], ["O", 0.1737, 0.8579, 0.9568], ["O", 0.4581, 0.008, 0.8473], ["O", 0.8427, 0.1494, 0.6605], ["Hf", 0.9889, 0.1774, 0.9361], ["Dy", 0.7956, 0.6396, 0.7487], ["O", 0.0624, 0.0537, 0.7746], ["Dy", 0.9701, 0.3192, 0.6878], ["O", 0.9189, 0.6328, 0.9022], ["O", 0.6676, 0.9247, 0.7858], ["O", 0.8158, 0.148, 0.9604], ["O", 0.6655, 0.4043, 0.9023], ["O", 0.4307, 0.3337, 0.7672], ["O", 0.2787, 0.7269, 0.8959], ["Dy", 0.353, 0.3238, 0.9296], ["Hf", 0.9758, 0.628, 0.8036], ["Dy", 0.438, 0.1491, 0.7481], ["Dy", 0.304, 0.981, 0.8143], ["O", 0.3305, 0.1732, 0.6608], ["O", 0.0478, 0.0422, 0.6613], ["O", 0.0072, 0.15, 0.8541], ["O", 0.899, 0.8657, 0.7301], ["O", 0.8197, 0.069, 0.9058], ["O", 0.4057, 0.7052, 0.84], ["O", 0.1008, 0.5741, 0.7822], ["Hf", 0.6496, 0.4886, 0.6868], ["O", 0.1952, 0.0792, 0.8352], ["O", 0.7628, 0.2371, 0.8557], ["Dy", 0.5289, 0.8813, 0.6912], ["O", 0.5107, 0.4979, 0.9597], ["O", 0.516, 0.017, 0.6565], ["O", 0.2738, 0.9391, 0.7674], ["Dy", 0.9726, 0.8189, 0.9313], ["O", 0.3786, 0.5208, 0.9115], ["Dy", 0.2259, 0.5423, 0.816], ["Hf", 0.7558, 0.8725, 0.8801], ["O", 0.3589, 0.6937, 0.6592], ["O", 0.6647, 0.8388, 0.661], ["O", 0.1414, 0.2059, 0.9067], ["O", 0.5391, 0.3032, 0.7104], ["Hf", 0.7374, 0.5697, 0.8736], ["O", 0.8246, 0.5306, 0.711], ["O", 0.2257, 0.3531, 0.8104], ["Hf", 0.0072, 0.6485, 0.6854], ["O", 0.0296, 0.5197, 0.9597], ["O", 0.6172, 0.5988, 0.7813], ["O", 0.8393, 0.6498, 0.9604], ["O", 0.1684, 0.3499, 0.6632], ["O", 0.7996, 0.4894, 0.7828], ["Hf", 0.3366, 0.0059, 0.9319], ["O", 0.8293, 0.649, 0.6626], ["O", 0.7214, 0.987, 0.7172], ["O", 0.9747, 0.7744, 0.7803], ["Dy", 0.5854, 0.7404, 0.8116], ["O", 0.1369, 0.8025, 0.6606], ["Hf", 0.3225, 0.5372, 0.6858], ["O", 0.9886, 0.3504, 0.9122], ["Dy", 0.2338, 0.6796, 0.7442], ["O", 0.7097, 0.7183, 0.8497], ["O", 0.4884, 0.5051, 0.6634], ["Dy", 0.8504, 0.0234, 0.7557], ["O", 0.6575, 0.9306, 0.8496], ["Dy", 0.0887, 0.6852, 0.872], ["Hf", 0.0793, 0.1659, 0.8113], ["O", 0.3356, 0.1518, 0.9583], ["O", 0.588, 0.4054, 0.8484], ["Dy", 0.1991, 0.5442, 0.9295], ["O", 0.3074, 0.3848, 0.7155], ["O", 0.6563, 0.8501, 0.9594], ["O", 0.7079, 0.6983, 0.9074], ["O", 0.574, 0.8333, 0.9049], ["Dy", 0.5618, 0.2214, 0.875], ["Hf", 0.1903, 0.1934, 0.6915], ["Hf", 0.6448, 0.0041, 0.9356], ["O", 0.1385, 0.5355, 0.7061], ["Dy", 0.8244, 0.4617, 0.938], ["O", 0.9066, 0.1703, 0.7966], ["Hf", 0.9481, 0.283, 0.8704], ["Hf", 0.5388, 0.6613, 0.9352], ["O", 0.0129, 0.1641, 0.7115], ["O", 0.0698, 0.473, 0.8545], ["O", 0.3579, 0.168, 0.898], ["O", 0.6596, 0.3018, 0.9612], ["O", 0.6071, 0.581, 0.7214], ["O", 0.9778, 0.4862, 0.6591]]}, "structure_after_r2scan": {"lattice_angstrom": [[9.567, 5.524, 0.0], [-9.567, 5.524, 0.0], [0.0, 0.0, 45.277]], "sites_fractional": [["Ga", 0.9971, 0.4998, 0.6185], ["Ga", 0.1641, 0.8312, 0.6215], ["Ga", 0.0069, 0.0059, 0.621], ["Ga", 0.1664, 0.3377, 0.62], ["Ga", 0.3345, 0.6728, 0.619], ["Ga", 0.3313, 0.1691, 0.6189], ["Ga", 0.501, 0.5015, 0.6193], ["Ga", 0.6647, 0.8334, 0.6208], ["Ga", 0.5023, 0.0015, 0.6168], ["Ga", 0.6676, 0.3338, 0.6182], ["Ga", 0.8336, 0.6671, 0.6211], ["Ga", 0.8329, 0.1639, 0.6211], ["N", 0.1658, 0.6669, 0.6053], ["N", 0.3305, 0.0003, 0.6061], ["N", 0.1683, 0.1729, 0.6056], ["N", 0.334, 0.5025, 0.6061], ["N", 0.5018, 0.835, 0.6044], ["N", 0.499, 0.3344, 0.6052], ["N", 0.6673, 0.6677, 0.6063], ["N", 0.8356, 0.9985, 0.6064], ["N", 0.6709, 0.1693, 0.6048], ["N", 0.8317, 0.5017, 0.6049], ["N", 0.9995, 0.8356, 0.6067], ["N", 0.9996, 0.3328, 0.6058], ["Ga", 0.1667, 0.6671, 0.5625], ["Ga", 0.332, 0.9994, 0.5626], ["Ga", 0.1664, 0.1674, 0.5624], ["Ga", 0.3333, 0.5001, 0.5626], ["Ga", 0.5007, 0.8332, 0.5619], ["Ga", 0.4998, 0.3336, 0.5622], ["Ga", 0.6674, 0.6673, 0.5629], ["Ga", 0.8337, 0.9997, 0.5632], ["Ga", 0.6683, 0.1675, 0.5621], ["Ga", 0.8331, 0.5007, 0.5622], ["Ga", 0.9997, 0.8336, 0.5632], ["Ga", 0.9997, 0.3328, 0.5627], ["N", 0.0, 0.5, 0.5482], ["N", 0.1667, 0.8333, 0.5482], ["N", 0.0, 0.0, 0.5482], ["N", 0.1667, 0.3333, 0.5482], ["N", 0.3333, 0.6667, 0.5482], ["N", 0.3333, 0.1667, 0.5482], ["N", 0.5, 0.5, 0.5482], ["N", 0.6667, 0.8333, 0.5482], ["N", 0.5, 0.0, 0.5482], ["N", 0.6667, 0.3333, 0.5482], ["N", 0.8333, 0.6667, 0.5482], ["N", 0.8333, 0.1667, 0.5482], ["Ga", 0.0, 0.5, 0.505], ["Ga", 0.1667, 0.8333, 0.505], ["Ga", 0.0, 0.0, 0.505], ["Ga", 0.1667, 0.3333, 0.505], ["Ga", 0.3333, 0.6667, 0.505], ["Ga", 0.3333, 0.1667, 0.505], ["Ga", 0.5, 0.5, 0.505], ["Ga", 0.6667, 0.8333, 0.505], ["Ga", 0.5, 0.0, 0.505], ["Ga", 0.6667, 0.3333, 0.505], ["Ga", 0.8333, 0.6667, 0.505], ["Ga", 0.8333, 0.1667, 0.505], ["N", 0.1667, 0.6667, 0.4908], ["N", 0.3333, 1.0, 0.4908], ["N", 0.1667, 0.1667, 0.4908], ["N", 0.3333, 0.5, 0.4908], ["N", 0.5, 0.8333, 0.4908], ["N", 0.5, 0.3333, 0.4908], ["N", 0.6667, 0.6667, 0.4908], ["N", 0.8333, 1.0, 0.4908], ["N", 0.6667, 0.1667, 0.4908], ["N", 0.8333, 0.5, 0.4908], ["N", 0.0, 0.8333, 0.4908], ["N", 1.0, 0.3333, 0.4908], ["Ga", 0.1667, 0.6667, 0.4476], ["Ga", 0.3333, 1.0, 0.4476], ["Ga", 0.1667, 0.1667, 0.4476], ["Ga", 0.3333, 0.5, 0.4476], ["Ga", 0.5, 0.8333, 0.4476], ["Ga", 0.5, 0.3333, 0.4476], ["Ga", 0.6667, 0.6667, 0.4476], ["Ga", 0.8333, 1.0, 0.4476], ["Ga", 0.6667, 0.1667, 0.4476], ["Ga", 0.8333, 0.5, 0.4476], ["Ga", 0.0, 0.8333, 0.4476], ["Ga", 1.0, 0.3333, 0.4476], ["N", 0.0, 0.5, 0.4335], ["N", 0.1667, 0.8333, 0.4335], ["N", 0.0, 0.0, 0.4335], ["N", 0.1667, 0.3333, 0.4335], ["N", 0.3333, 0.6667, 0.4335], ["N", 0.3333, 0.1667, 0.4335], ["N", 0.5, 0.5, 0.4335], ["N", 0.6667, 0.8333, 0.4335], ["N", 0.5, 0.0, 0.4335], ["N", 0.6667, 0.3333, 0.4335], ["N", 0.8333, 0.6667, 0.4335], ["N", 0.8333, 0.1667, 0.4335], ["Ga", 0.0, 0.5, 0.3902], ["Ga", 0.1667, 0.8333, 0.3902], ["Ga", 0.0, 0.0, 0.3902], ["Ga", 0.1667, 0.3333, 0.3902], ["Ga", 0.3333, 0.6667, 0.3902], ["Ga", 0.3333, 0.1667, 0.3902], ["Ga", 0.5, 0.5, 0.3902], ["Ga", 0.6667, 0.8333, 0.3902], ["Ga", 0.5, 0.0, 0.3902], ["Ga", 0.6667, 0.3333, 0.3902], ["Ga", 0.8333, 0.6667, 0.3902], ["Ga", 0.8333, 0.1667, 0.3902], ["N", 0.1667, 0.6667, 0.3761], ["N", 0.3333, 1.0, 0.3761], ["N", 0.1667, 0.1667, 0.3761], ["N", 0.3333, 0.5, 0.3761], ["N", 0.5, 0.8333, 0.3761], ["N", 0.5, 0.3333, 0.3761], ["N", 0.6667, 0.6667, 0.3761], ["N", 0.8333, 1.0, 0.3761], ["N", 0.6667, 0.1667, 0.3761], ["N", 0.8333, 0.5, 0.3761], ["N", 0.0, 0.8333, 0.3761], ["N", 1.0, 0.3333, 0.3761], ["H", 0.3333, 1.0, 0.3536], ["H", 0.1667, 0.1667, 0.3536], ["H", 0.3333, 0.5, 0.3536], ["H", 0.5, 0.8333, 0.3536], ["H", 0.6667, 0.6667, 0.3536], ["H", 0.6667, 0.1667, 0.3536], ["H", 0.8333, 0.5, 0.3536], ["H", 0.0, 0.8333, 0.3536], ["H", 1.0, 0.3333, 0.3536], ["Ga", 0.0051, 0.5031, 0.9996], ["Ga", 0.1669, 0.8338, 0.9979], ["Ga", 0.9987, 0.0002, 0.9988], ["Ga", 0.1674, 0.3343, 0.9998], ["Ga", 0.3389, 0.6679, 0.9992], ["Ga", 0.3339, 0.1636, 0.9999], ["Ga", 0.5015, 0.4973, 0.0008], ["Ga", 0.6673, 0.836, 0.0008], ["Ga", 0.4957, 0.9972, 0.0016], ["Ga", 0.6635, 0.3266, 1.0], ["Ga", 0.8326, 0.6617, 0.0001], ["Ga", 0.8285, 0.1655, 0.0018], ["N", 0.1725, 0.6709, 0.0133], ["N", 0.3301, 0.9978, 0.0145], ["N", 0.1667, 0.166, 0.0131], ["N", 0.3338, 0.4986, 0.014], ["N", 0.5007, 0.8331, 0.0149], ["N", 0.4984, 0.3304, 0.0144], ["N", 0.6674, 0.6677, 0.0137], ["N", 0.8345, 0.0002, 0.0144], ["N", 0.6626, 0.1611, 0.0155], ["N", 0.8342, 0.4963, 0.0143], ["N", 0.0002, 0.8338, 0.0129], ["N", 0.9997, 0.3323, 0.0137], ["Ga", 0.1679, 0.668, 0.0566], ["Ga", 0.3324, 0.9994, 0.0573], ["Ga", 0.1667, 0.1666, 0.0567], ["Ga", 0.3333, 0.4999, 0.0571], ["Ga", 0.4998, 0.8331, 0.0576], ["Ga", 0.4998, 0.3328, 0.0573], ["Ga", 0.6671, 0.6669, 0.0571], ["Ga", 0.8338, 0.9999, 0.0574], ["Ga", 0.666, 0.1661, 0.0579], ["Ga", 0.8335, 0.4993, 0.0571], ["Ga", 0.0005, 0.8337, 0.0565], ["Ga", 0.0002, 0.3337, 0.0571], ["N", 0.0, 0.5, 0.0715], ["N", 0.1667, 0.8333, 0.0715], ["N", 0.0, 0.0, 0.0715], ["N", 0.1667, 0.3333, 0.0715], ["N", 0.3333, 0.6667, 0.0715], ["N", 0.3333, 0.1667, 0.0715], ["N", 0.5, 0.5, 0.0715], ["N", 0.6667, 0.8333, 0.0715], ["N", 0.5, 0.0, 0.0715], ["N", 0.6667, 0.3333, 0.0715], ["N", 0.8333, 0.6667, 0.0715], ["N", 0.8333, 0.1667, 0.0715], ["Ga", 0.0, 0.5, 0.1147], ["Ga", 0.1667, 0.8333, 0.1147], ["Ga", 0.0, 0.0, 0.1147], ["Ga", 0.1667, 0.3333, 0.1147], ["Ga", 0.3333, 0.6667, 0.1147], ["Ga", 0.3333, 0.1667, 0.1147], ["Ga", 0.5, 0.5, 0.1147], ["Ga", 0.6667, 0.8333, 0.1147], ["Ga", 0.5, 0.0, 0.1147], ["Ga", 0.6667, 0.3333, 0.1147], ["Ga", 0.8333, 0.6667, 0.1147], ["Ga", 0.8333, 0.1667, 0.1147], ["N", 0.1667, 0.6667, 0.1289], ["N", 0.3333, 1.0, 0.1289], ["N", 0.1667, 0.1667, 0.1289], ["N", 0.3333, 0.5, 0.1289], ["N", 0.5, 0.8333, 0.1289], ["N", 0.5, 0.3333, 0.1289], ["N", 0.6667, 0.6667, 0.1289], ["N", 0.8333, 1.0, 0.1289], ["N", 0.6667, 0.1667, 0.1289], ["N", 0.8333, 0.5, 0.1289], ["N", 0.0, 0.8333, 0.1289], ["N", 1.0, 0.3333, 0.1289], ["Ga", 0.1667, 0.6667, 0.1721], ["Ga", 0.3333, 1.0, 0.1721], ["Ga", 0.1667, 0.1667, 0.1721], ["Ga", 0.3333, 0.5, 0.1721], ["Ga", 0.5, 0.8333, 0.1721], ["Ga", 0.5, 0.3333, 0.1721], ["Ga", 0.6667, 0.6667, 0.1721], ["Ga", 0.8333, 1.0, 0.1721], ["Ga", 0.6667, 0.1667, 0.1721], ["Ga", 0.8333, 0.5, 0.1721], ["Ga", 0.0, 0.8333, 0.1721], ["Ga", 1.0, 0.3333, 0.1721], ["N", 0.0, 0.5, 0.1862], ["N", 0.1667, 0.8333, 0.1862], ["N", 0.0, 0.0, 0.1862], ["N", 0.1667, 0.3333, 0.1862], ["N", 0.3333, 0.6667, 0.1862], ["N", 0.3333, 0.1667, 0.1862], ["N", 0.5, 0.5, 0.1862], ["N", 0.6667, 0.8333, 0.1862], ["N", 0.5, 0.0, 0.1862], ["N", 0.6667, 0.3333, 0.1862], ["N", 0.8333, 0.6667, 0.1862], ["N", 0.8333, 0.1667, 0.1862], ["Ga", 0.0, 0.5, 0.2294], ["Ga", 0.1667, 0.8333, 0.2294], ["Ga", 0.0, 0.0, 0.2294], ["Ga", 0.1667, 0.3333, 0.2294], ["Ga", 0.3333, 0.6667, 0.2294], ["Ga", 0.3333, 0.1667, 0.2294], ["Ga", 0.5, 0.5, 0.2294], ["Ga", 0.6667, 0.8333, 0.2294], ["Ga", 0.5, 0.0, 0.2294], ["Ga", 0.6667, 0.3333, 0.2294], ["Ga", 0.8333, 0.6667, 0.2294], ["Ga", 0.8333, 0.1667, 0.2294], ["N", 0.1667, 0.6667, 0.2436], ["N", 0.3333, 1.0, 0.2436], ["N", 0.1667, 0.1667, 0.2436], ["N", 0.3333, 0.5, 0.2436], ["N", 0.5, 0.8333, 0.2436], ["N", 0.5, 0.3333, 0.2436], ["N", 0.6667, 0.6667, 0.2436], ["N", 0.8333, 1.0, 0.2436], ["N", 0.6667, 0.1667, 0.2436], ["N", 0.8333, 0.5, 0.2436], ["N", 0.0, 0.8333, 0.2436], ["N", 1.0, 0.3333, 0.2436], ["H", 0.3333, 1.0, 0.2661], ["H", 0.1667, 0.1667, 0.2661], ["H", 0.3333, 0.5, 0.2661], ["H", 0.5, 0.8333, 0.2661], ["H", 0.6667, 0.6667, 0.2661], ["H", 0.6667, 0.1667, 0.2661], ["H", 0.8333, 0.5, 0.2661], ["H", 0.0, 0.8333, 0.2661], ["H", 1.0, 0.3333, 0.2661], ["O", 0.3672, 0.6612, 0.959], ["Hf", 0.4759, 0.1464, 0.6799], ["O", 0.9854, 0.0091, 0.9571], ["O", 0.8826, 0.5966, 0.8435], ["O", 0.3731, 0.6179, 0.7769], ["O", 0.9487, 0.9168, 0.8871], ["O", 0.4775, 0.9832, 0.9604], ["Hf", 0.145, 0.0698, 0.8785], ["Dy", 0.6823, 0.0935, 0.8156], ["O", 0.6381, 0.322, 0.6588], ["Hf", 0.4505, 0.851, 0.8712], ["Hf", 0.0912, 0.9275, 0.7479], ["Dy", 0.5902, 0.3958, 0.8006], ["O", 0.1623, 0.3301, 0.9579], ["O", 0.1598, 0.7679, 0.8274], ["O", 0.5106, 0.032, 0.9056], ["O", 0.5344, 0.167, 0.7944], ["O", 0.4484, 0.0137, 0.7133], ["O", 0.4048, 0.6686, 0.7178], ["O", 0.0834, 0.7625, 0.7253], ["O", 0.17, 0.9121, 0.8993], ["Dy", 0.8468, 0.9629, 0.6864], ["O", 0.2313, 0.0877, 0.7214], ["Hf", 0.4388, 0.5101, 0.7505], ["O", 0.1707, 0.8573, 0.9566], ["O", 0.4558, 0.0074, 0.8467], ["O", 0.8476, 0.1555, 0.6611], ["Hf", 0.984, 0.1741, 0.9361], ["Dy", 0.7903, 0.6458, 0.7482], ["O", 0.0571, 0.0593, 0.7749], ["Dy", 0.9804, 0.3304, 0.6885], ["O", 0.9158, 0.6328, 0.9016], ["O", 0.6669, 0.9262, 0.7863], ["O", 0.8116, 0.1452, 0.9605], ["O", 0.6667, 0.402, 0.9016], ["O", 0.427, 0.3348, 0.7666], ["O", 0.2751, 0.726, 0.8956], ["Dy", 0.3459, 0.3201, 0.93], ["Hf", 0.9704, 0.6317, 0.8029], ["Dy", 0.435, 0.1484, 0.7486], ["Dy", 0.2987, 0.9828, 0.8147], ["O", 0.3281, 0.1747, 0.661], ["O", 0.0434, 0.042, 0.6616], ["O", 0.01, 0.1562, 0.8548], ["O", 0.8921, 0.8723, 0.7306], ["O", 0.8161, 0.0623, 0.9063], ["O", 0.4, 0.7069, 0.8396], ["O", 0.0971, 0.5799, 0.7815], ["Hf", 0.6555, 0.4823, 0.6868], ["O", 0.1918, 0.082, 0.8351], ["O", 0.7582, 0.2346, 0.856], ["Dy", 0.5203, 0.8771, 0.6921], ["O", 0.5066, 0.4958, 0.9597], ["O", 0.5127, 0.0143, 0.657], ["O", 0.2675, 0.9427, 0.7679], ["Dy", 0.9708, 0.8182, 0.9309], ["O", 0.3749, 0.5178, 0.9111], ["Dy", 0.2206, 0.5464, 0.8152], ["Hf", 0.7501, 0.868, 0.8802], ["O", 0.3533, 0.6835, 0.6594], ["O", 0.659, 0.8374, 0.6613], ["O", 0.1367, 0.2015, 0.9073], ["O", 0.5443, 0.2964, 0.7109], ["Hf", 0.7337, 0.5676, 0.8731], ["O", 0.8241, 0.5337, 0.7117], ["O", 0.2223, 0.3578, 0.8093], ["Hf", 0.0102, 0.6468, 0.6866], ["O", 0.0288, 0.5174, 0.9596], ["O", 0.6115, 0.6002, 0.7801], ["O", 0.8391, 0.6477, 0.9601], ["O", 0.1775, 0.3576, 0.6632], ["O", 0.7956, 0.4945, 0.7817], ["Hf", 0.3342, 0.0049, 0.9316], ["O", 0.8255, 0.6417, 0.662], ["O", 0.7135, 0.9904, 0.7177], ["O", 0.9673, 0.779, 0.7805], ["Dy", 0.5792, 0.7397, 0.8115], ["O", 0.1383, 0.8, 0.6609], ["Hf", 0.3552, 0.5348, 0.6831], ["O", 0.9842, 0.3473, 0.912], ["Dy", 0.2279, 0.6862, 0.7436], ["O", 0.7026, 0.7149, 0.8494], ["O", 0.4991, 0.5039, 0.6614], ["Dy", 0.8474, 0.0301, 0.7561], ["O", 0.6533, 0.9287, 0.8497], ["Dy", 0.0861, 0.6877, 0.8715], ["Hf", 0.0767, 0.1708, 0.8116], ["O", 0.3335, 0.15, 0.9585], ["O", 0.583, 0.4039, 0.848], ["Dy", 0.1955, 0.5428, 0.9287], ["O", 0.3018, 0.3826, 0.715], ["O", 0.6525, 0.8467, 0.9594], ["O", 0.704, 0.6953, 0.9074], ["O", 0.5682, 0.8295, 0.9049], ["Dy", 0.5571, 0.2209, 0.8745], ["Hf", 0.1846, 0.1905, 0.6918], ["Hf", 0.641, 0.0009, 0.9355], ["O", 0.1102, 0.5455, 0.7084], ["Dy", 0.8249, 0.4614, 0.9375], ["O", 0.9023, 0.1747, 0.798], ["Hf", 0.9456, 0.2862, 0.87], ["Hf", 0.534, 0.6576, 0.935], ["O", 0.0103, 0.1662, 0.7118], ["O", 0.0657, 0.4762, 0.8542], ["O", 0.3541, 0.1668, 0.8982], ["O", 0.6601, 0.3029, 0.961], ["O", 0.5967, 0.5729, 0.7197], ["O", 0.9742, 0.4837, 0.6586]]}, "definitions": "The barrier for holes is the channel's valence edge less the insulator's, and that for electrons is the insulator's conduction edge less the channel's. By our own rule, the glass's valence edge passes over one filled level for every 20 anions, which in oxides usually puts it 0.2 to 0.7 eV under the highest, and with nitrogen can put it further. Its conduction edge passes over up to as many empty levels that are spread over fewer than ten atoms.", "run_times": ["r²SCAN and HSE06 on the channel's crystal in our DFT code (4 atoms): 11 s on 16 vCPUs (Intel Xeon).", "melt, quench and vibrations of the glass with PET-MAD, 6 runs (99 atoms): 1,688 to 2,262 s each on 4 vCPUs (AMD EPYC).", "r²SCAN relaxation of the glass in our DFT code, 6 runs (99 atoms): 169 to 679 s each on 16 vCPUs (Intel Xeon).", "levels of the glass in our DFT code, once with HSE06 and twice with dielectric-dependent PBE0, 6 runs (99 atoms): 521 to 1,152 s each on 16 vCPUs (Intel Xeon).", "melt and quench of the insulator on the channel with PET-MAD, 10 runs (276 atoms): 483 to 1,301 s each on 16 vCPUs (AMD EPYC, Intel Xeon).", "r²SCAN relaxation of the stack in our DFT code, 10 runs (366 atoms): 375 to 997 s each on 16 vCPUs (Intel Xeon)."]}